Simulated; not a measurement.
{"formula": "K2EuSi4O10F", "space_group": "P2_1/m", "property": "relaxed structure and formation energy", "method": {"name": "r²SCAN", "program": "dft", "known_error": "On oxides and halides in our tests, it missed measured formation enthalpies by 0.07 eV per atom and volumes by 1% on average. Its competing phases and elements may have used any of our builds. Put on one zero, their energies agreed within 0.13 meV per atom in nine of ten, but about one magnetic run in fifty ended in another state."}, "notes": ["A learned potential took the relaxation's first steps, and DFT finished it. No distortion of lower symmetry was looked for, except any that an order of spins or orbitals brings, so the crystal may be unstable against one.", "The hull is built from a list of measured and predicted phases of these elements, in the same method. Most of those were relaxed by a learned potential and then loosely by DFT, which in a few left the potential's cell as it was.", "A label such as K1 counts that element's sites, in the structure's order.", "Our list of phases has no other structure of this formula, so none was compared.", "r²SCAN puts Eu's filled 4f levels too high, which narrows the gap of a compound of divalent Eu or closes it, and its volume can be 5% too small. It also binds trivalent Eu too weakly, by about 0.6 eV for each Eu atom beyond its usual error, in our test against measurement.", "Beside the open 4f shell of trivalent Ce, Eu or Yb, the gap in r²SCAN usually opens at the 4f levels, and was 4 to 8 times too narrow in our tests on five oxides.", "r²SCAN can choose the wrong magnetic order, or give one to a crystal that really has none."], "caution": "Some of these results are doubtful; see the notes after them.", "structure": {"cell": {"a": 11.667, "b": 8.538, "c": 11.836, "beta": 113.06}, "sites": [["K", "2e", 0.0095, 0.25, 0.4702], ["K", "2e", 0.0917, 0.25, 0.0823], ["K", "2e", 0.4686, 0.25, 0.0351], ["K", "2e", 0.5635, 0.25, 0.4434], ["Eu", "4f", 0.2893, 0.0054, 0.713], ["Si", "4f", 0.0069, 0.0705, 0.7553], ["Si", "4f", 0.2172, 0.5711, 0.9691], ["Si", "4f", 0.2522, 0.0722, 0.3813], ["Si", "4f", 0.3894, 0.5639, 0.2341], ["O", "2e", 0.2914, 0.25, 0.3566], ["O", "2e", 0.5862, 0.25, 0.7763], ["O", "2e", 0.8363, 0.25, 0.0369], ["O", "2e", 0.9556, 0.25, 0.7452], ["O", "4f", 0.0806, 0.0366, 0.6699], ["O", "4f", 0.0929, 0.0383, 0.9014], ["O", "4f", 0.1124, 0.0466, 0.2751], ["O", "4f", 0.2558, 0.0465, 0.5144], ["O", "4f", 0.2678, 0.5113, 0.1119], ["O", "4f", 0.3186, 0.5543, 0.9117], ["O", "4f", 0.3505, 0.5422, 0.3527], ["O", "4f", 0.4931, 0.5397, 0.7526], ["F", "2e", 0.332, 0.25, 0.79], ["F", "2e", 0.7537, 0.25, 0.3474]], "relaxed_in": "r²SCAN", "before_relaxation": {"source": "a measured one from the Crystallography Open Database", "space_group": "P2_1/m", "cell": {"a": 11.68, "b": 8.54, "c": 11.787, "beta": 112.72}, "sites": [["K", "2e", 0.0089, 0.25, 0.4712], ["K", "2e", 0.0885, 0.25, 0.0804], ["K", "2e", 0.4668, 0.25, 0.0344], ["K", "2e", 0.5573, 0.25, 0.4457], ["Eu", "4f", 0.2894, 0.005, 0.7114], ["Si", "4f", 0.0097, 0.0701, 0.7571], ["Si", "4f", 0.22, 0.5718, 0.9695], ["Si", "4f", 0.2477, 0.072, 0.3798], ["Si", "4f", 0.389, 0.5644, 0.2355], ["O", "2e", 0.2859, 0.25, 0.3546], ["O", "2e", 0.5871, 0.25, 0.7736], ["O", "2e", 0.8323, 0.25, 0.0375], ["O", "2e", 0.9605, 0.25, 0.749], ["O", "4f", 0.0818, 0.037, 0.6703], ["O", "4f", 0.0955, 0.0369, 0.9021], ["O", "4f", 0.111, 0.0436, 0.2728], ["O", "4f", 0.2507, 0.0462, 0.5123], ["O", "4f", 0.2701, 0.5122, 0.1122], ["O", "4f", 0.3202, 0.5541, 0.9109], ["O", "4f", 0.3492, 0.5394, 0.3526], ["O", "4f", 0.4926, 0.5381, 0.75], ["F", "2e", 0.3277, 0.25, 0.7843], ["F", "2e", 0.7487, 0.25, 0.3434]]}}, "values": {"formation_energy_eV_per_atom": -3.023, "energy_above_hull_meV_per_atom": 0, "cohesive_energy_eV_per_atom": 5.9, "band_gap_eV": 0.86, "gap_is_direct": true, "least_direct_gap_eV": 0.86, "density_g_per_cm3": 3.19, "volume_Å3_per_atom": 15.07, "magnetic_order": "ferromagnetic", "kind_of_order_is_decided_in_this_method": false, "net_moment_μB_per_formula_unit": 6.0, "dimensions_of_bonding": 3, "is_polar": false, "nearest_neighbours_Å": {"Si–O": 1.58, "Eu–F": 2.25, "Eu–O": 2.25, "K–F": 2.71, "K–O": 2.8}, "neighbours": {"K1": "1 F at 2.76 Å and 9 O at 2.84 to 3.55 Å [3 more O at 4.01 to 4.06 Å]", "K2": "10 O at 2.80 to 3.33 Å [1 more O at 3.67 Å]", "K3": "1 F at 2.71 Å and 6 O (2 at 2.85, 2 at 2.98 and 2 at 3.15 Å) [2 more O at 3.60 Å]", "K4": "9 O at 2.80 to 3.39 Å and 1 F at 2.86 Å [1 more O at 3.84 Å]", "Eu": "4 O (1 at 2.25, 1 at 2.27 and 2 at 2.30 Å) and 2 F at 2.25 and 2.29 Å [EuO₄F₂ octahedron, angles 83 to 101°]", "Si1, Si2, Si3 and Si4": "4 O at 1.58 to 1.65 Å [SiO₄ tetrahedron, angles 103 to 114°]", "O1": "2 Si at 1.64 Å (135° apart) and 2 K at 2.93 and 3.17 Å", "O2 and O4": "2 Si at 1.63 Å (140 to 155° apart)", "O3 and O9": "2 Si at 1.64 Å (131 to 137° apart) and 1 K at 2.81 to 2.96 Å", "O5, O10 and O12": "1 Si at 1.58 to 1.59 Å, 1 Eu at 2.27 to 2.30 Å and 2 K at 2.80 to 3.15 Å", "O6, O7 and O11": "2 Si at 1.64 to 1.65 Å (132 to 139° apart) and 2 K (1 at 2.80 to 2.84 and 1 at 3.33 to 3.46 Å)", "O8": "1 Si at 1.58 Å, 1 Eu at 2.25 Å and 2 K at 3.21 and 3.22 Å", "F1": "2 Eu at 2.25 Å (136° apart) and 1 K at 2.71 Å", "F2": "2 Eu at 2.29 Å (145° apart) and 2 K at 2.76 and 2.86 Å"}, "shortest_distances_of_other_pairs_Å": {"Si–Si": 2.99, "Eu–Si": 3.51, "K–Si": 3.61, "K–Eu": 3.69}, "lowest_mixture_of_other_formulas": [{"formula": "K9Eu3Si12O32F2", "space_group": "P-1", "share_of_atoms": 0.663, "formation_energy_eV_per_atom": -2.934, "structure_is_from": "the Materials Project"}, {"formula": "SiO2", "space_group": "P3_221", "share_of_atoms": 0.231, "formation_energy_eV_per_atom": -3.021, "structure_is_from": "the Materials Project"}, {"formula": "Eu5Si3O13", "space_group": "P6_3/m", "share_of_atoms": 0.055, "formation_energy_eV_per_atom": -3.287, "structure_is_from": "the Materials Project"}, {"formula": "KEuF4", "space_group": "Pnma", "share_of_atoms": 0.049, "formation_energy_eV_per_atom": -3.7, "structure_is_from": "the Materials Project"}, {"formula": "O2", "space_group": "C2/m", "share_of_atoms": 0.001, "formation_energy_eV_per_atom": -0.028, "structure_is_from": "the Materials Project"}], "energy_above_that_mixture_meV_per_atom": -16}, "measured": ["Measured at an unlisted temperature: a = 11.680 Å, b = 8.540 Å, c = 11.787 Å and β = 112.72° (Liu et al., Dalton transactions, 2014; COD 7031781). The relaxed volume is the same. In the measured cell, the relaxed fractional coordinates put every atom within 0.09 Å of its measured place."], "notes_on_the_results": {"notes": ["The lowest orders that were compared lie within 1 meV per magnetic atom of each other, so in this method the crystal would order only below about 10 K, if at all, unless other pairs of spins couple more strongly.", "Through its 4 O and 2 F, Eu shares corners with 2 Eu (Eu–F–Eu 136 to 145°) and 4 Si. Through its 4 O, each Si shares corners with 1 Eu and 3 Si (Si–O–Si 131 to 155°). That count leaves out K.", "The formation energy is relative to bcc K, distorted bcc Eu (antiferromagnetic in r²SCAN), diamond Si, O₂ molecules and F₂ molecules.", "The relaxed crystal is itself among the listed phases, one from the Materials Project, and the Materials Project or the COD lists a sample in its space group.", "Its Eu has a moment of about 6 μB, which marks it as trivalent, or nearly so. The real trivalent ion has no moment in its ground state, since its orbital moment, which is left out here, cancels its spin. r²SCAN also puts its one empty majority-spin 4f level at or just above the Fermi level, which closes any real gap or makes it far too narrow.", "The magnetic order is undecided, since the lowest states are too close to rank with confidence.", "The band gap is direct, at Γ. Both edges of the gap belong to the majority spin. The conduction bands are as low at the zone-boundary point k = (0.5, 0, −0.5), to within 0.01 eV. Here k is in the reciprocal axes of the conventional cell."]}, "run_times": {"relaxation_and_ground_state": ["The learned potential PET-OMat, first guess at the structure, which DFT may not use (72 atoms): 19 s on 4 vCPUs (AMD EPYC).", "r²SCAN single point, 27 runs (spin-polarised): from 32 s (72 atoms, 24 k-points, light settings) to 3.5 min (72 atoms, 48 k-points) on 16 vCPUs (AMD EPYC), summing to 33 min.", "r²SCAN relaxation (72 atoms, 24 k-points, spin-polarised, 7 steps): 1.9 min on 16 vCPUs (AMD EPYC).", "r²SCAN single point with band energies, 2 runs (72 atoms, 48 k-points, spin-polarised): 1.9 min (bands at 21 k-points) and 4.0 min (bands at 77 k-points) on 16 vCPUs (AMD EPYC).", "Together these used 11 vCPU-hours."]}}